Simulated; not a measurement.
{"formula": "BaTiO3", "space_group": "R3m", "property": "a dopant's or impurity's charge states, levels and formation energy", "of": {"defect": "B on Ti's site"}, "series": ["Guests on Ti's site in BaTiO3 (R3m)", "B on Ti's site in different crystals"], "results": {"r²SCAN": {"method": {"name": "r²SCAN supercell at one k-point, searched from several starting structures in PBEsol, corrected for its size, and set against HSE06's band edges, with the energies of the states that are stable or nearly so from a larger supercell of 130 atoms", "program": "VASP 6.6.1 for the supercells and the alignment of the band edges, and our DFT code for the host's permittivities, gap in HSE06 and competing phases, with our own scripts for the search, the relaxations and the size correction", "known_error": "As it's run here, 23 levels of single acceptors were 0.20 eV from measured ones on average, or 48% of their mean depth, and mostly too deep. It gave no value for 1 more, which may be the harder ones. The tests of the method as it's run here weren't blind: the calculation, and our rules for which values count, were refined after results on those cases had been seen, though nothing was fitted to them. With earlier builds and no larger supercell, a blind test missed our pass mark on 15 acceptors, whose depths were 0.20 eV from measured ones on average (75% of the mean depth), and mostly too large. Formation energies were checked only for 8 interstitial 3d metals in Si, and were 0.43 eV (16%) from measured ones on average, and mostly too low.", "formation_energies": "They are VASP's, all lowered by 0.01 eV, which is our DFT code's difference from it on single points at a charge of −1, each with its own elements. That is because VASP's PAW files here are lighter."}, "values": {"host_band_gap_in_HSE06_eV": 3.96, "stable_charges": null, "transition_levels": [{"charges": "+3/+2", "above_valence_band_eV": 0.83, "below_conduction_band_eV": 3.13}, {"charges": "+2/+1", "above_valence_band_eV": null, "below_conduction_band_eV": null}, {"charges": "+1/-1", "above_valence_band_eV": null, "below_conduction_band_eV": null}], "formation_energy_with_fermi_level_at_valence_band_top_eV": {"+3": -0.12, "+2": 0.71, "+1": null, "-1": 3.53}, "formation_energy_with_fermi_level_in_mid_gap_eV": 1.55, "growth_for_these_energies": {"favours_the_defect": "most", "chemical_potentials_from_elements_at_0_K_eV": {"B": -5.17, "Ti": -8.25}, "in_equilibrium_with": ["O₂ gas at 1000 K and 1 bar", "solid Ba₇Ti(BO₃)₆ (structure by analogy)"]}, "unpaired_electrons": {"+3": 0, "+2": 1, "+1": 0, "-1": 0}}, "bader_charges": {"method": "Bader's partition of r²SCAN's density in our DFT code, on VASP's structures and spins, in units of e. They are usually much smaller than formal charges.", "by_the_cell's_charge": {"+3": {"guest": 2.4, "atom_that_it_replaces": 2.3, "nearest_neighbours": [{"element": "O", "count": 3, "mean_charge": -1.52, "in_the_perfect_crystal": -1.29}]}, "+2": {"guest": 2.41, "atom_that_it_replaces": 2.3, "nearest_neighbours": [{"element": "O", "count": 4, "mean_charge": -1.25, "in_the_perfect_crystal": -1.29}]}, "−1": {"guest": 2.39, "atom_that_it_replaces": 2.3, "nearest_neighbours": [{"element": "O", "count": 3, "mean_charge": -1.57, "in_the_perfect_crystal": -1.29}]}}}, "second_code": {"method": "Our DFT code repeated the stable states in r²SCAN as single points on VASP's structures and spins, with its own PAW files and its own energies of the elements. It then searched each for a lower electronic state, with the spin free and the atoms held. The structures, the band edges, any change in a larger supercell and any hydrogen-like estimate are taken from the first calculation, so those aren't checked.", "levels_above_valence_band": {"(+3/+2)": {"VASP_eV": 0.83, "dft_eV": 0.86, "difference_as_percent_of_the_gap": 0.7}}, "formation_energy_from_the_elements_in_mid_gap": {"VASP_eV": 4.65, "dft_eV": 4.63, "difference_as_percent": -0.2}, "search_by_charge": {"+3": "It found no state more than 0.05 eV lower.", "+2": "It found no state more than 0.05 eV lower.", "−1": "It found no state more than 0.05 eV lower."}}}, "HSE06": {"method": {"name": "HSE06 supercell at one k-point, with the atoms relaxed from where r²SCAN left them after a search in PBEsol, and corrected for its size, with r²SCAN's changes of energy in a larger supercell of 130 atoms", "program": "Our DFT code, after the semilocal runs in VASP 6.6.1, with our own scripts for the search, the relaxations and the size correction", "known_error": "As it's run here, 22 levels of single acceptors were 0.12 eV from measured ones on average, or 29% of their mean depth. It gave no value for 2 more, which may be the harder ones. The tests of the method as it's run here weren't blind: the calculation, and our rules for which values count, were refined after results on those cases had been seen, though nothing was fitted to them."}, "values": {"host_band_gap_eV": 4.16, "stable_charges": null, "transition_levels": [{"charges": "+3/+2", "above_valence_band_eV": 0.93, "below_conduction_band_eV": 3.22}, {"charges": "+2/-1", "above_valence_band_eV": null, "below_conduction_band_eV": null}]}, "second_code": {"method": "For a random sample, VASP repeated this study in HSE06 with its own PAW files, from the same structures of r²SCAN's, which it relaxed. It shares the host's gap, the step from the supercell's k-point to the valence-band top, the permittivity and r²SCAN's changes in a larger supercell. It tried only the spins that r²SCAN had, and made no search for a lower state.", "levels_above_valence_band": {"(+3/+2)": {"dft_eV": 0.93, "VASP_eV": 0.92, "difference_as_percent_of_the_gap": -0.2}}, "formation_energy_from_the_elements_in_mid_gap": {"dft_eV": 4.34, "VASP_eV": 4.27, "difference_as_percent": -1.7}}}, "DD-RSH-CAM": {"method": {"name": "DD-RSH-CAM supercell at one k-point, with the atoms relaxed from where r²SCAN left them after a search in PBEsol, and corrected for its size, with r²SCAN's changes of energy in a larger supercell of 130 atoms", "program": "Our DFT code, after the semilocal runs in VASP 6.6.1, with our own scripts for the search, the relaxations and the size correction", "known_error": "As it's run here, 20 levels of single acceptors were 0.53 eV from measured ones on average, or 122% of their mean depth, and mostly too deep. We count that as a miss. It gave no value for 4 more, which may be the harder ones. The tests of the method as it's run here weren't blind: the calculation, and our rules for which values count, were refined after results on those cases had been seen, though nothing was fitted to them."}, "values": {"host_band_gap_eV": 5.19, "stable_charges": null, "transition_levels": [{"charges": "+3/+2", "above_valence_band_eV": 1.4, "below_conduction_band_eV": 3.79}, {"charges": "+2/-1", "above_valence_band_eV": null, "below_conduction_band_eV": null}]}, "second_code": {"method": "For a random sample, VASP repeated this study in DD-RSH-CAM with its own PAW files, from the same structures of r²SCAN's, which it relaxed. It shares the host's gap, the step from the supercell's k-point to the valence-band top, the permittivity and r²SCAN's changes in a larger supercell. It tried only the spins that r²SCAN had, and made no search for a lower state.", "levels_above_valence_band": {"(+3/+2)": {"dft_eV": 1.4, "VASP_eV": 1.41, "difference_as_percent_of_the_gap": 0.0}}}}}, "agreement": "This defect has no settled list of stable charges in r²SCAN, HSE06 or DD-RSH-CAM, so the functionals aren't compared on those, or on whether it has donor or acceptor levels. The one level that can be compared is (+3/+2): r²SCAN, HSE06 and DD-RSH-CAM put it 21%, 22% and 27% of the way up their gaps, and differ by 6% of the gap. Levels that aren't settled in r²SCAN, HSE06 and DD-RSH-CAM are left out of this comparison, and may differ more. These results aren't independent: the hybrids start from r²SCAN's structures and spins, or from each other's, and try no other charge, and r²SCAN takes HSE06's band edges.", "formation_energy_from_the_elements_in_mid_gap": {"about": "The guest comes from its element at 0 K, and any atom that it replaces returns to its own, so no compound limits their chemical potentials. The Fermi level is in the middle of HSE06's gap, and each method has its own lowest charge there. The elements have r²SCAN's structures and magnetic orders in each method, but for weak moments and moves worth under 0.05 eV, and any change that r²SCAN found in a larger supercell is added in each. Unless it's noted otherwise, the r²SCAN and rev-vdW-DF2 values are VASP's, shifted by our DFT code's difference from it on single points in r²SCAN. The HSE06 value comes from the same code and supercells as its levels, with no dispersion forces. The rev-vdW-DF2 value comes from single points in VASP on r²SCAN's structures and spins, at each charge within 0.5 eV of the lowest in r²SCAN. HSE06's and rev-vdW-DF2's formation energies haven't been checked against measurements. HSE06's value rests on elemental Ti, and a hybrid is poorly suited to a metal with partly filled d bands.", "r²SCAN": {"program": "VASP, shifted towards our DFT code", "charge": -1, "energy_eV": 4.63}, "HSE06": {"program": "our DFT code", "charge": -1, "energy_eV": 4.34, "by_charge_with_fermi_level_at_valence_band_top_eV": {"−1": 6.42}}, "rev-vdW-DF2": {"program": "VASP, shifted towards our DFT code", "charge": -1, "energy_eV": 4.41}, "agreement": {"on_the_sign": "they agree", "spread_eV": 0.29, "spread_as_percent_of_the_mean_size": 7}}, "explaining_quantities": {"about": "These are for the first supercell, and the charges that came out stable, except those whose energy is only an estimate. Each functional relaxes from the last one's structure, and stops once it's predicted to gain under 8 meV more (16 in r²SCAN, after its first step), so distances may be a few hundredths of an Å off its own minimum, or still the last one's. One k-point can split bonds that should be equal, by as much as 6% for a soft centre in a narrow gap, and so a splitting of that size doesn't show a real distortion. A guest's move off its site may be false too. Orbitals are Kohn–Sham ones at the supercell's one k-point, which misses the band edges, and count from that functional's own valence-band top with no correction for the cell's charge, so they aren't transition levels. The nearest atoms needn't all be bonded.", "host_band_edges_on_r²SCAN's_structure_with_the_mean_potentials_aligned": {"r²SCAN": {"valence_band_top_eV": 0.0, "conduction_band_bottom_eV": 2.83}, "HSE06": {"valence_band_top_eV": -0.73, "conduction_band_bottom_eV": 3.23}}, "host_static_permittivity_in_r²SCAN_principal_values": [23.8, 46.5, 46.5], "r²SCAN": {"moments_and_shares": "within VASP's atomic spheres", "nearest_atoms_of_the_replaced_atom_Å": {"O": [1.89, 1.89, 1.9, 2.13, 2.14, 2.14]}, "by_charge": {"+3": {"is_settled": false, "nearest_atoms_Å": {"O": [1.44, 1.44, 1.47, 1.77, 2.58, 2.58]}, "guest_off_its_site_Å": 0.83, "largest_move_of_a_host_atom_Å": 1.76, "the_cell's_moment_μB": 0, "highest_filled_orbital": {"eV": 0.03, "percent_on_the_guest": 1}, "lowest_empty_orbital": {"eV": 2.85, "percent_on_the_guest": 0}}, "+2": {"is_settled": false, "nearest_atoms_Å": {"O": [1.44, 1.49, 1.49, 1.63, 2.47], "Ba": [2.79]}, "guest_off_its_site_Å": 0.75, "largest_move_of_a_host_atom_Å": 1.68, "the_cell's_moment_μB": 1, "moment_on_the_guest_μB": -0.01, "highest_filled_orbital": {"eV": -0.01, "percent_on_the_guest": 0}, "lowest_empty_orbital": {"eV": 0.94, "percent_on_the_guest": 0}}, "-1": {"is_settled": false, "nearest_atoms_Å": {"O": [1.39, 1.4, 1.41, 2.96, 2.98], "Ba": [2.7]}, "guest_off_its_site_Å": 1.0, "largest_move_of_a_host_atom_Å": 0.33, "the_cell's_moment_μB": 0, "highest_filled_orbital": {"eV": -0.01, "percent_on_the_guest": 0}, "lowest_empty_orbital": {"eV": 3.09, "percent_on_the_guest": 0}}}}, "HSE06": {"moments_and_shares": "Hirshfeld's and Voronoi's, in our DFT code", "nearest_atoms_of_the_replaced_atom_Å": {"O": [1.85, 1.85, 1.86, 2.18, 2.19, 2.19]}, "by_charge": {"+3": {"is_settled": false, "nearest_atoms_Å": {"O": [1.42, 1.42, 1.45, 1.87, 2.63, 2.63]}, "guest_off_its_site_Å": 0.83, "largest_move_of_a_host_atom_Å": 1.8, "the_cell's_moment_μB": 0, "highest_filled_orbital": {"eV": 0.28, "percent_on_the_guest": 1}, "lowest_empty_orbital": {"eV": 4.25, "percent_on_the_guest": 0}}, "+2": {"is_settled": false, "nearest_atoms_Å": {"O": [1.42, 1.46, 1.46, 1.71, 2.5], "Ba": [2.76]}, "guest_off_its_site_Å": 0.75, "largest_move_of_a_host_atom_Å": 1.7, "the_cell's_moment_μB": 1, "moment_on_the_guest_μB": 0.0, "highest_filled_orbital": {"eV": 0.02, "percent_on_the_guest": 0}, "lowest_empty_orbital": {"eV": 2.65, "percent_on_the_guest": 0}}, "-1": {"is_settled": false, "nearest_atoms_Å": {"O": [1.39, 1.39, 1.4, 3.03, 3.03], "Ba": [2.68]}, "guest_off_its_site_Å": 1.02, "largest_move_of_a_host_atom_Å": 0.36, "the_cell's_moment_μB": 0, "highest_filled_orbital": {"eV": -0.04, "percent_on_the_guest": 0}, "lowest_empty_orbital": {"eV": 4.55, "percent_on_the_guest": 0}}}}, "DD-RSH-CAM": {"moments_and_shares": "Hirshfeld's and Voronoi's, in our DFT code", "nearest_atoms_of_the_replaced_atom_Å": {"O": [1.84, 1.84, 1.85, 2.19, 2.2, 2.2]}, "by_charge": {"+3": {"is_settled": false, "nearest_atoms_Å": {"O": [1.41, 1.42, 1.44, 1.88, 2.63, 2.64]}, "guest_off_its_site_Å": 0.85, "largest_move_of_a_host_atom_Å": 1.81, "the_cell's_moment_μB": 0, "highest_filled_orbital": {"eV": 0.31, "percent_on_the_guest": 1}, "lowest_empty_orbital": {"eV": 5.3, "percent_on_the_guest": 0}}, "+2": {"is_settled": false, "nearest_atoms_Å": {"O": [1.41, 1.45, 1.45, 1.74, 2.51], "Ba": [2.75]}, "guest_off_its_site_Å": 0.78, "largest_move_of_a_host_atom_Å": 1.73, "the_cell's_moment_μB": 1, "moment_on_the_guest_μB": 0.0, "highest_filled_orbital": {"eV": 0.02, "percent_on_the_guest": 0}, "lowest_empty_orbital": {"eV": 4.09, "percent_on_the_guest": 1}}, "-1": {"is_settled": false, "nearest_atoms_Å": {"O": [1.38, 1.38, 1.39, 3.06, 3.07], "Ba": [2.68]}, "guest_off_its_site_Å": 1.04, "largest_move_of_a_host_atom_Å": 0.37, "the_cell's_moment_μB": 0, "highest_filled_orbital": {"eV": -0.05, "percent_on_the_guest": 0}, "lowest_empty_orbital": {"eV": 5.59, "percent_on_the_guest": 0}}}}}, "structure": {"host": {"relaxed_in": "r²SCAN", "relaxed_by": "our DFT code", "cell": {"a": 5.68, "c": 6.994}, "sites": [["Ba", "3a", 0, 0, 0], ["Ti", "3a", 0, 0, 0.4865], ["O", "9b", 0.1634, 0.8366, 0.3496]], "starting_structure": "a measured one from the Crystallography Open Database"}, "defect_in_r²SCAN": {"supercell_vectors_Å": [[-5.68, 6.558, -4.663], [2.84, 8.198, 4.663], [5.68, 6.558, -4.663]], "the_16_nearest_atoms_from_the_guest_by_charge_Å": {"+3, not settled": [["O", -1.22, -0.72, -0.24], ["O", 1.23, -0.72, -0.22], ["O", 0.0, 1.43, -0.34], ["O", 0.0, 0.05, 1.77], ["O", -1.23, 0.77, 2.14], ["O", 1.2, 0.8, 2.14], ["Ba", 0.0, -0.01, -2.73], ["Ba", -2.78, 1.59, -0.17], ["Ba", 2.78, 1.59, -0.17], ["Ba", -0.02, -3.22, -0.24], ["Ti", 0.07, 3.2, -1.47], ["Ti", 2.81, -1.62, -1.51], ["Ti", -2.84, -1.63, -1.53], ["O", 2.85, 0.0, -2.48], ["O", 1.43, -2.45, -2.51], ["O", -2.85, -0.01, -2.51]], "+2, not settled": [["O", 1.23, -0.71, -0.22], ["O", -1.22, -0.73, -0.43], ["O", 0.03, 1.44, -0.37], ["O", -0.35, -0.11, 1.59], ["O", -1.29, 0.81, 1.95], ["Ba", 0.09, -0.01, -2.78], ["O", 1.68, 0.92, 2.25], ["Ba", -2.76, 1.6, -0.31], ["Ba", 0.06, -3.22, -0.33], ["Ba", 2.83, 1.57, -0.26], ["Ti", 0.05, 3.16, -1.57], ["Ti", -2.76, -1.63, -1.61], ["Ti", 2.93, -1.65, -1.61], ["Ba", 0.11, 3.23, 1.99], ["Ba", 2.84, -1.55, 2.0], ["O", -2.78, -0.02, -2.6]], "-1, not settled": [["O", 0.5, 0.3, 1.26], ["O", 0.52, -1.1, -0.71], ["O", -0.69, 1.01, -0.71], ["Ba", 2.2, 1.27, -0.9], ["O", -2.43, -1.42, -0.93], ["O", -2.43, 0.4, 1.68], ["O", -0.83, -2.33, 1.67], ["Ba", -0.81, 2.74, 1.49], ["Ba", -0.81, -0.47, -3.08], ["Ba", 1.99, -2.07, 1.48], ["Ti", -0.68, 2.88, -2.04], ["Ti", 2.13, -2.06, -2.05], ["Ti", 2.13, 1.24, 2.65], ["O", 3.37, -1.32, -0.83], ["O", 3.37, 0.34, 1.54], ["O", 0.57, 3.59, -0.84]]}}}, "notes": {"on all the methods": ["Charges from +3 to −1 were calculated, in a supercell of 60 atoms whose images lie 9.8 Å apart. There, at one mean-value k-point, away from Γ, VASP relaxed 101 defect structures with PBEsol, and then, with r²SCAN, the best at each charge that the defect held. A relaxation stops, often at its first step in the second functional, once it is predicted to gain under 4 meV more in the first or 8 meV in the second (16 after its first step), and that gain is counted. One that runs out of steps may have up to 50 meV left. The size correction (after Kumagai and Oba) uses a static permittivity of 24 to 47 by axis. Of the structures in PBEsol, 48 began from random distortions, at charges of +3, +2, +1 and −1, and 24 of these came to no usable end. Where PBEsol left other forms near the best there, the lowest few were relaxed in r²SCAN too. Next, five in PBEsol began from the best structure of a nearby charge. Last, at +1, 16 in PBEsol began with two of the host's O atoms joined. That stage, with its finds carried to nearby charges, lowered the first supercell's own state by 0.12 eV at +1. Since the first supercell's size can decide between close structures, one more of them, at a charge of +3, was relaxed in r²SCAN in a larger one too. No clearly lower state came of that.", "This B has no valence electron left to give once the defect's charge is −1, so at +3 the further holes are on the host's atoms.", "Only the nearest neighbours are listed, so longer bonds may be left out.", "Every value leaves out spin–orbit coupling, which in r²SCAN hardly changes the host's gap.", "The host was relaxed with its symmetry kept. On a coarser k-mesh that both codes took, VASP's gap with the supercell's PAW files differs from our DFT code's in HSE06 by −0.079 eV (−2.0%), and in DD-RSH-CAM by −0.089 eV (−1.8%). The conduction-band bottom is set by our DFT code's gap, so depths below it from VASP's cells would change by as much against VASP's own.", "DD-RSH-CAM's share of exact exchange comes from the electronic permittivity in r²SCAN, and wasn't made self-consistent. Fitted to the screening in the random-phase approximation on r²SCAN's bands, its inverse range is 1.46 Å⁻¹.", "The search can still miss a lower structure. In 91 settled defects of a random sample, twelve further random starting structures at each charge that they held lowered the least energy at some Fermi level by over 0.1 eV in 11, in r²SCAN's first supercell. The median of those falls was 0.4 eV (17% of the gap), and the largest 1.9 eV. Counting unstable charges too, 27 of 424 states fell by over 0.1 eV. This record's values include no such further random structures.", "At a charge of +1, the stage with random starts replaced the search's earlier state, for a gain of under 0.5 eV. That earlier state didn't go on to any larger supercell or hybrid, where it could be the lower. ", "To scale any error here, 0.1 eV is 2.5% of this crystal's gap in HSE06. The tests and other runs of ours that the methods' notes cite mostly used earlier builds of the programs."], "on r²SCAN": ["Aligned by the mean electrostatic potential, HSE06's valence-band top lies 0.73 eV below r²SCAN's, and its conduction-band bottom 0.41 eV above r²SCAN's, whose gap is 2.83 eV with the supercell's settings. Unless it is said below, a deep level stays put while those edges move, so its depth changes by that edge's shift.", "With r²SCAN, VASP also relaxed the states that are stable or nearly so in a larger supercell, of 130 atoms whose images lie 12.7 Å apart, and corrected them likewise. That changed their energies by +0.42 eV at +3, +0.22 eV at +2, +0.21 eV at +1, +0.13 eV at 0 with the hole trapped, +0.14 eV at 0 with the hole trapped in another way and +0.09 eV at −1. The results include those changes, while the structures and the relaxation that follows a capture are the first cell's. Any other charge takes the change of the nearest one that was repeated without a trapped carrier. Counting from the valence-band top, the first cell alone gave (+3/−1) at 1.00 eV. Not all of that is settled. A still larger cell might move (+3/+2) by up to as much again, either way.", "At a charge of −1, it has 3 O at 1.40 Å, where Ti had 6 O at 1.87 to 2.16 Å (of which 3 O are now 2.98 Å away), and lies 1.0 Å off the site. At a charge of +2, with one unpaired electron and 68% of the atoms' spin on two O, it has 4 O at 1.44 to 1.63 Å, where Ti had 6 O at 1.87 to 2.16 Å (of which 2 O are now 2.47 to 2.95 Å away), and lies 0.8 Å off the site, and one O atom has moved 1.7 Å towards the defect's site, and two O have formed a bond of 1.37 Å. At a charge of +3, it has 4 O at 1.44 to 1.77 Å, where Ti had 6 O at 1.87 to 2.16 Å (of which 2 O are now 2.58 Å away), and lies 0.8 Å off the site, and one O atom has moved 1.8 Å towards the defect's site, and two O have formed a bond of 1.47 Å.", "At a charge of +1 it or the atoms near it can rearrange, but the best such structure that was found misses being stable by 0.25 eV where it comes nearest: it has 4 O at 1.37 to 2.35 Å, where Ti had 6 O at 1.87 to 2.16 Å (of which 2 O are now 2.40 Å away), and lies 0.6 Å off the site, and one O atom has moved 1.5 Å towards the defect's site, and two O have formed a bond of 1.47 Å.", "The following capture's numbers are only for information, and aren't settled, since one of its two states is never stable. At a charge of 0 the defect can capture an electron from the conduction-band bottom, which frees 3.31 eV. The atoms then move, by 2.3 amu^½ Å in mass-weighted distance, and give 1.03 eV to phonons, so the emission peaks at 2.28 eV. Of that relaxation, 0.36 eV is the correction for the cell's size, mostly for the ions' polarisation beyond it. The motion and its forces are only those within the cell. By the forces that set off that motion, the phonons' mean energy is 78 meV, and so the Huang–Rhys factor is 13. That makes the band 0.67 eV wide at half its height in the cold, and 0.70 eV at 300 K. The two states' parabolas cross 1.3 eV up, which is the classical barrier to capture without light. Any error in HSE06's gap passes into these energies. This capture is at the level (0/−1), 0.65 eV above the valence-band top and 3.31 eV below the conduction-band bottom. That isn't among the levels above, since the state at a charge of 0 misses being stable by 0.29 eV where it comes nearest. In that state the hole traps itself. It is shared by two O, which close from 2.41 to 2.24 Å and hold 44% and 39% of its orbital.", "The closed shell at a charge of +1 came out unstable beside a stable open one, from whose structure it may not have been started. So a lower form or spin of it may have been missed, and its energy and levels aren't settled.", "These numbers aren't settled, and are only for information. The charges that came out stable are +3, +2 and −1. With the Fermi level at the valence-band top, the formation energy came out at 1.90 eV at a charge of +1. Counted from the valence-band top, the runs put the level (+2/−1) at 0.94 eV.", "With the Fermi level at the valence-band top, the formation energy is 2.88 eV at a charge of 0. By these runs that charge is never stable.", "O₂ is taken as no richer than at 1000 K and 1 bar, and all else is at 0 K. With the Fermi level less than 0.04 eV above the valence-band top, or less than 0.43 eV below the conduction-band bottom, its energy is below zero, so it would form until it had pushed the Fermi level back.", "In such a compound of Ti, HSE06's gap may be too wide as well as too narrow, and the levels' depths err with it. The edges' error also passes into the formation energies of charged states, and of those with a shallow or localised carrier.", "At a charge of +3 or +2, some of the holes are in a bond between the host's own O atoms. In r²SCAN the lowest such bond that we found in the perfect crystal, calculated likewise, has its own level (+2/0) 0.36 eV above the valence-band top. The perfect crystal wasn't tried with several such bonds, which may attract each other, so a level at which a second one forms may still be the host's.", "The chemical potentials rest on energies at 0 K in r²SCAN, by our DFT code, of the elements, the host and any competing phases, each relaxed within its symmetry and searched for lower magnetic states in small cells. Those phases were picked from lists of known and predicted crystals by earlier calculations and learned potentials' estimates, so one may have been missed. Unmeasured cells that seem to be only the host with a little of the guest weren't counted.", "The formation energy depends only on the difference between the two chemical potentials, and other pairs may give the same.", "The potentials depend on a compound of which our lists have no measured structure. If it isn't really so stable, the defect would usually cost less.", "Between the charges +3 and +2 this B's Bader charge changes by only 0.01 e, so the carriers that make that difference probably lie mostly on the host's atoms.", "Between the charges +2 and −1 this B's Bader charge changes by only 0.02 e, so the carriers that make that difference probably lie mostly on the host's atoms."], "on HSE06": ["Our DFT code then relaxed the perfect cell and five of the defect's structures in HSE06, on the same lattice. The perfect cell's atoms moved by up to 0.04 Å, which gained 0.23 eV, and the defect's structures were given the same moves beforehand. The valence-band top and the gap of 4.16 eV are HSE06's by our DFT code for the crystal's own cell, whose atoms were relaxed likewise, but on a k-mesh and with its symmetry kept. That widened the gap by 0.20 eV.", "The study in r²SCAN has these doubts. The closed shell at a charge of +1 came out unstable beside a stable open one, from whose structure it may not have been started. So a lower form or spin of it may have been missed, and its energy and levels aren't settled. The hybrid started only from its structures, so a level beside a charge of +1 isn't settled here either.", "At each structure's end our DFT code searched for a lower electronic state, with the net spin free. The atoms were held in that search, so it can miss a state that is lower only once they have moved. For the states that count it found none more than 0.03 eV lower.", "With r²SCAN, VASP also relaxed the states that are stable or nearly so in a larger supercell, of 130 atoms whose images lie 12.7 Å apart, and corrected them likewise. That changed their energies by +0.42 eV at +3, +0.22 eV at +2, +0.21 eV at +1, +0.14 eV at 0 and +0.09 eV at −1. HSE06 wasn't run in that cell, and its energies at those charges are given the same changes. A still larger cell might move a level by up to as much again, either way. Any other charge takes the change of the nearest one that was repeated without a trapped carrier. Where its own hole is spread and not trapped, that state takes the change of the one without it.", "As the Fermi level rises through the gap, the defect's charge seems to go from +3 to +2, then −1. (+3/+2) lies 0.93 eV above the valence-band top and 3.22 eV below the conduction-band bottom. (+2/−1) isn't settled, and came out 1.02 eV above the valence-band top and 3.14 eV below the conduction-band bottom. It takes more than one electron at once (negative U), and there the charge +1 lies 0.19 eV higher and 0 lies 0.67 eV higher.", "Counting from the valence-band top, the study from r²SCAN's energies, in HSE06's gap of 3.96 eV on r²SCAN's structure, has (+3/+2) at 0.83 eV; (+2/−1) at 0.94 eV. Not all of that study's levels are settled.", "At a charge of −1, it has 3 O at 1.39 Å, where Ti had 6 O at 1.83 to 2.22 Å (of which 3 O are now 3.04 Å away), and lies 1.0 Å off the site. At a charge of +2, with one unpaired electron and 85% of the atoms' spin on two O, it has 4 O at 1.42 to 1.71 Å, where Ti had 6 O at 1.83 to 2.22 Å (of which 2 O are now 2.50 to 3.05 Å away), and lies 0.8 Å off the site, and one O atom has moved 1.7 Å towards the defect's site, and two O have formed a bond of 1.31 Å. At a charge of +3, it has 4 O at 1.42 to 1.87 Å, where Ti had 6 O at 1.83 to 2.22 Å (of which 2 O are now 2.63 Å away), and lies 0.8 Å off the site, and one O atom has moved 1.8 Å towards the defect's site, and two O have formed a bond of 1.42 Å.", "At a charge of +1 it can rearrange, but the best such structure that was found misses being stable by 0.19 eV where it comes nearest: it has 5 O at 1.36 to 2.39 Å, where Ti had 6 O at 1.83 to 2.22 Å (of which 1 O is now 2.42 Å away), and lies 0.6 Å off the site, and one O atom has moved 1.6 Å towards the defect's site, and two O have formed a bond of 1.44 Å.", "The defect's own relaxation in HSE06 gained 0.30 eV at +3, 0.30 eV at +2, 0.26 eV at +1, 0.29 eV at 0 and 0.24 eV at −1.", "In such a compound of Ti, HSE06's gap may be too wide as well as too narrow, and the levels' depths err with it.", "The search can miss holes that are trapped on separate anions, and the hybrid was given a further start for them only where its notes say so, on one choice of atoms. So a state with several holes may lie lower than any here, by some tenths of an eV or more, which would move or add levels on the valence band's side.", "At a charge of +3 or +2, some of the holes are in a bond between the host's own O atoms. In HSE06 the lowest such bond that we found in the perfect crystal, calculated likewise, has its own level (+2/0) 0.62 eV above the valence-band top. The perfect crystal wasn't tried with several such bonds, which may attract each other, so a level at which a second one forms may still be the host's."], "on DD-RSH-CAM": ["Our DFT code then relaxed the perfect cell and five of the defect's structures in DD-RSH-CAM, on the same lattice. The perfect cell's atoms moved by up to 0.04 Å, which gained 0.33 eV, and the defect's structures were given the same moves beforehand. The valence-band top and the gap of 5.19 eV are DD-RSH-CAM's by our DFT code for the crystal's own cell, whose atoms were relaxed likewise, but on a k-mesh and with its symmetry kept. That widened the gap by 0.26 eV. DD-RSH-CAM's share of exact exchange falls from 100% at short range to 19% at long range, which is the inverse of the crystal's electronic permittivity, and is half way between at 0.3 Å. Where a band edge is made of d levels whose shell isn't full, DD-RSH-CAM's gap can be far too wide: by 1 to 3 eV in the monoxides from MnO to NiO (Liu et al., 2020, J. Phys.: Condens. Matter 32, 015502). In our tests it is 0.7 eV too wide in TiO₂, whose shell is empty, and in LiCoO₂, whose cobalt has no moment, it is 6.5 eV where HSE06 gives 4.2.", "The study in r²SCAN has these doubts. The closed shell at a charge of +1 came out unstable beside a stable open one, from whose structure it may not have been started. So a lower form or spin of it may have been missed, and its energy and levels aren't settled. The hybrid started only from its structures, so a level beside a charge of +1 isn't settled here either.", "At each structure's end our DFT code searched for a lower electronic state, with the net spin free. The atoms were held in that search, so it can miss a state that is lower only once they have moved. For the states that count it found none more than 0.03 eV lower.", "With r²SCAN, VASP also relaxed the states that are stable or nearly so in a larger supercell, of 130 atoms whose images lie 12.7 Å apart, and corrected them likewise. That changed their energies by +0.42 eV at +3, +0.22 eV at +2, +0.21 eV at +1, +0.14 eV at 0 and +0.09 eV at −1. DD-RSH-CAM wasn't run in that cell, and its energies at those charges are given the same changes. A still larger cell might move a level by up to as much again, either way. Any other charge takes the change of the nearest one that was repeated without a trapped carrier. Where its own hole is spread and not trapped, that state takes the change of the one without it.", "As the Fermi level rises through the gap, the defect's charge seems to go from +3 to +2, then −1. (+3/+2) lies 1.40 eV above the valence-band top and 3.79 eV below the conduction-band bottom. (+2/−1) isn't settled, and came out 1.60 eV above the valence-band top and 3.59 eV below the conduction-band bottom. It takes more than one electron at once (negative U), and there the charge +1 lies 0.17 eV higher and 0 lies 0.61 eV higher.", "Counting from the valence-band top, the study from r²SCAN's energies, in HSE06's gap of 4.0 eV, has (+3/+2) at 0.83 eV; (+2/−1) at 0.94 eV. That puts (+3/+2) 3.13 eV and (+2/−1) 3.02 eV below HSE06's conduction-band bottom. Not all of that study's levels are settled.", "At a charge of −1, it has 3 O at 1.38 Å, where Ti had 6 O at 1.82 to 2.22 Å (of which 3 O are now 3.07 Å away), and lies 1.0 Å off the site. At a charge of +2, with one unpaired electron and 90% of the atoms' spin on two O, it has 4 O at 1.41 to 1.74 Å, where Ti had 6 O at 1.82 to 2.22 Å (of which 2 O are now 2.51 to 3.10 Å away), and lies 0.8 Å off the site, and one O atom has moved 1.7 Å towards the defect's site, and two O have formed a bond of 1.28 Å. At a charge of +3, it has 4 O at 1.41 to 1.88 Å, where Ti had 6 O at 1.82 to 2.22 Å (of which 2 O are now 2.64 Å away), and lies 0.8 Å off the site, and one O atom has moved 1.8 Å towards the defect's site, and two O have formed a bond of 1.41 Å.", "At a charge of +1 it can rearrange, but the best such structure that was found misses being stable by 0.17 eV where it comes nearest: it has 5 O at 1.35 to 2.41 Å, where Ti had 6 O at 1.82 to 2.22 Å (of which 1 O is now 2.45 Å away), and lies 0.6 Å off the site, and one O atom has moved 1.6 Å off its site, and two O have formed a bond of 1.42 Å.", "The defect's own relaxation in DD-RSH-CAM gained 0.49 eV at +3, 0.49 eV at +2, 0.40 eV at +1, 0.44 eV at 0 and 0.36 eV at −1.", "The search can miss holes that are trapped on separate anions, and the hybrid was given a further start for them only where its notes say so, on one choice of atoms. So a state with several holes may lie lower than any here, by some tenths of an eV or more, which would move or add levels on the valence band's side.", "At a charge of +3 or +2, some of the holes are in a bond between the host's own O atoms. In DD-RSH-CAM the lowest such bond that we found in the perfect crystal, calculated likewise, has its own level (+2/0) 1.25 eV above the valence-band top. The perfect crystal wasn't tried with several such bonds, which may attract each other, so a level at which a second one forms may still be the host's."]}, "run_times": ["HSE06 single point, with a search for lower states, in our DFT code (60 atoms): 258 s on 8 vCPUs (AMD EPYC).", "HSE06 relaxation, with a search for lower states, in our DFT code, 6 runs (60 atoms): 246 to 1,406 s each on 8 vCPUs (AMD EPYC, Intel Xeon).", "HSE06 band edges of the host in our DFT code (5 atoms): 7 s on 16 vCPUs (AMD EPYC).", "HSE06 relaxation of the host's own cell in our DFT code (5 atoms): 13 s on 8 vCPUs (AMD EPYC).", "HSE06 band edges of the host in our DFT code (5 atoms): 16 s on 8 vCPUs (Intel Xeon).", "DD-RSH-CAM single point, with a search for lower states, in our DFT code (60 atoms): 510 s on 8 vCPUs (AMD EPYC).", "DD-RSH-CAM relaxation, with a search for lower states, in our DFT code, 6 runs (60 atoms): 919 to 5,522 s each on 8 vCPUs (AMD EPYC, Intel Xeon).", "DD-RSH-CAM band edges of the host in our DFT code (5 atoms): 13 s on 16 vCPUs (AMD EPYC).", "DD-RSH-CAM relaxation of the host's own cell in our DFT code (5 atoms): 23 s on 8 vCPUs (AMD EPYC).", "DD-RSH-CAM band edges of the host in our DFT code (5 atoms): 83 s on 8 vCPUs (Intel Xeon).", "HSE06 single point of a reference in our DFT code, 2 runs (2 to 12 atoms): 20 to 37 s each on 8 vCPUs (AMD EPYC).", "r²SCAN single point, with a search for lower states, in our DFT code, 4 runs (60 atoms): 83 to 158 s each on 8 vCPUs (Intel Xeon).", "r²SCAN single point of a reference in our DFT code, 2 runs (2 to 12 atoms): 4 to 6 s each on 8 vCPUs (AMD EPYC)."]}